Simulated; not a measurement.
{"formula": "KNiP3O9", "space_group": "R3", "property": "magnetic ground state among collinear orders", "method": {"name": "r²SCAN+U (U = 2.4 eV on Ni)", "program": "dft", "known_error": "On oxides and halides with a U in our tests, it told rightly whether a magnet has a net moment or is an antiferromagnet in 158 of 184, missed measured ordered moments by 0.3 μB on average, and gave an order to 10 of 11 that really have none. Its competing phases and elements may have used one too. Put on one zero, their energies agreed within 0.13 meV per atom in nine of ten, but about one magnetic run in fifty ended in another state."}, "notes": ["The moments are spins alone, and a site's is that within a sphere whose radius is about 0.4 of its atom's shortest bond.", "In our tests on oxides of divalent Mn or Ni, the gap in r²SCAN with a U was mostly too narrow, by up to 1.8 eV."], "caution": "Some of these results are doubtful; see the notes after them.", "values": {"magnetic_order": "ferromagnetic", "kind_of_order_is_decided_in_this_method": false, "net_moment_μB_per_formula_unit": 2.0, "magnetisation_T": 0.11, "site_moments_μB": {"Ni": 1.75}, "list_of_orders": [{"order": "parallel spins", "energy_meV_per_magnetic_atom": 0}, {"order": "spins opposed in 1/3 of the Ni–Ni pairs at 6.28 Å", "energy_meV_per_magnetic_atom": 0.1}, {"order": "spins opposed in half of the Ni–Ni pairs at 6.28 Å", "energy_meV_per_magnetic_atom": 0.1}, {"order": "spins opposed in 2/3 of the Ni–Ni pairs at 6.28 Å", "energy_meV_per_magnetic_atom": 0.2}, {"order": "spins opposed in all of the Ni–Ni pairs at 6.28 Å", "energy_meV_per_magnetic_atom": 0.4}]}, "structure": {"cell": {"a": 10.107, "c": 6.968}, "sites": [["K", "3a", 0, 0, 0], ["Ni", "3a", 0, 0, 0.4922], ["P", "9b", 0.1051, 0.7615, 0.3592], ["O", "9b", 0.0538, 0.7016, 0.5742], ["O", "9b", 0.0778, 0.89, 0.316], ["O", "9b", 0.1881, 0.0732, 0.6671]], "relaxed_in": "r²SCAN+U (U = 2.4 eV on Ni)", "starting_structure": "a measured one from the Crystallography Open Database"}, "ground_state": {"method": "r²SCAN+U", "program": "dft", "energy_above_hull_meV_per_atom": 0}, "notes_on_the_results": {"notes": ["By their coarse meshes of k-points, the list's energies can be several meV off.", "The lowest orders that were compared lie within 1 meV per magnetic atom of each other, so in this method the crystal would order only below about 10 K, if at all, unless other pairs of spins couple more strongly.", "The magnetic order is undecided, since the lowest states are too close to rank with confidence. One of them has opposed spins and no net moment, and the values are for another.", "This is the lowest state found from six collinear starts. The list's distances and energies, per Ni, are from rougher runs with fewer k-points, on the structure relaxed from parallel spins. With the full k-points, and relaxed only where that promised a gain, the best other state lies 0.1 meV per Ni higher. The list leaves out the state without moments, which lies at +2981."]}}